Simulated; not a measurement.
{"formula": "Ho5In3", "space_group": "P6_3/mcm", "property": "electric field gradients and quadrupole couplings", "method": {"name": "r²SCAN", "program": "our DFT code", "known_error": "In our tests on 74 crystals, 83 quadrupole couplings of various elements lay typically 10% from the measured ones, and within 25% four times in five, though small ones can be far off."}, "notes": ["The gradients are for atoms at rest. Vzz is the tensor's principal value of largest size. A coupling is the size of eQVzz/h, for the isotope's tabulated quadrupole moment Q (Stone, IAEA, INDC(NDS)-0833, 2021). A site's number counts its element's sites in the structure's order.", "Spin–orbit coupling is left out, which can move the gradients at and beside In. In our tests it moved some heavy elements' by next to nothing, and Bi's in Bi₂Se₃ by over half.", "In our tests on five metals of lanthanides with 4f in the core, each relaxed in both codes, our DFT code's and VASP's gradients at atoms other than the lanthanide and Pt differed by up to a quarter, and small ones and their asymmetries by more.", "Any hyperfine field from the 4f moments of Ho is left out.", "The remaining notes are on the crystal's structure and ground state.", "A real form can lie above another if it is made at high pressure or temperature. DFT can also misrank two forms, as r²SCAN puts rutile above anatase, and hcp Co above bcc.", "Ho is calculated as trivalent, with its 4f electrons held in the core, so their moment and levels are left out. Its PAW file is pslibrary's, regenerated with an added f projector that was set by agreement with VASP."], "caution": "The crystal's structure or ground state is in some doubt; see the notes after the results.", "structure": {"cell": {"a": 8.977, "c": 6.522}, "sites": [["Ho", "4d", "1/3", "2/3", 0], ["Ho", "6g", 0.2374, 0, 0.25], ["In", "6g", 0.5984, 0, 0.25]], "relaxed_in": "r²SCAN", "starting_structure": "a calculated one from the Materials Project"}, "values": {"sites": {"Ho1": {"Vzz_1e21_V_per_m2": null}, "Ho2": {"Vzz_1e21_V_per_m2": null}, "In": {"Vzz_1e21_V_per_m2": 15.6, "asymmetry": 0.23, "Vzz_axis": "along c", "isotope": "115In", "quadrupole_coupling_size_MHz": 290, "highest_NQR_line_MHz": 48.2}}}, "ground_state": {"method": "r²SCAN", "program": "our DFT code", "energy_above_hull_meV_per_atom": 24, "magnetic_order_without_4f_moments": "none"}, "notes_on_the_results": {"notes": ["In 10²¹ V/m², Vzz comes out as −2.71 (asymmetry 0.00) at Ho1 and −11.1 (asymmetry 0.04) at Ho2. That isn't given as a value, since the 4f electrons are frozen as a round shell, which leaves out their own gradient.", "By Löwdin's projections, In's p orbital along the axis of Vzz holds 0.76 electrons, and the two across it 0.97 each on average. These counts move charge from anions to cations, so they compare only between sites with like neighbours, and to about 0.03 electron. In our tests such counts followed large changes of a gradient, but not always those of about 10%.", "The remaining notes are on the crystal's structure and ground state.", "Another structure of this formula, one from the Materials Project in space group I4/mcm, lies 24 meV per atom below the crystal."]}, "run_times": {"this_property": ["Our DFT code, r²SCAN single point with electric field gradients, 2 runs (16 atoms): 12 s (288 k-points) and 16 s (490 k-points) on 16 vCPUs (AMD EPYC).", "Our DFT code, r²SCAN single point (16 atoms, 288 k-points): 18 s on 16 vCPUs (AMD EPYC).", "Together these used 12 vCPU-minutes."]}}